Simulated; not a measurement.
{"formula": "PtCu3Au4", "space_group": "C2/m", "property": "plasma frequency and Fermi velocity", "method": {"name": "r²SCAN", "program": "The DFT code and BoltzTraP2 26.3.1", "known_error": "In our tests on 28 metals, its plasma frequencies missed the measured ones by 13% in the median and were mostly too high, most of all in the magnets Fe and FeSn, at 1.7 and 2.6 times the measured."}, "notes": ["BoltzTraP2 interpolated the bands from 12844 irreducible k-points. The sums over the Fermi surface are at 300 K, without spin–orbit coupling. The plasma frequency is Drude's, unscreened. All electrons are taken to have one mean free path λ, which isn't calculated. Correlations that make electrons heavier are left out."], "values": {"plasma_frequency_eV": 6.46, "rms_fermi_velocity_1e5_m_per_s": 9.05, "resistivity_times_mean_free_path_1e-16_ohm_m2": 11.1, "lowest_plasma_frequency_eV": 5.88, "highest_plasma_frequency_eV": 6.74, "resistivity_times_mean_free_path_along_best_axis_1e-16_ohm_m2": 10.0, "resistivity_times_mean_free_path_along_worst_axis_1e-16_ohm_m2": 13.1}, "structure": {"cell": {"a": 18.276, "b": 2.865, "c": 4.813, "beta": 105.01}, "sites": [["Pt", "2a", 0, 0, 0], ["Cu", "2d", 0, 0.5, 0.5], ["Cu", "4i", 0.2503, 0, 0.2521], ["Au", "4i", 0.1284, 0, 0.4725], ["Au", "4i", 0.3691, 0, 0.0277]], "relaxed_in": "r²SCAN", "starting_structure": "a calculated one from the Alexandria database"}, "ground_state": {"method": "r²SCAN", "program": "dft", "energy_above_hull_meV_per_atom": 98, "magnetic_order": "none"}, "notes_on_the_results": {"notes": ["The plasma frequency is 6.74 eV at 14° from c, 6.73 along b and 5.88 at 14° from the normal to the bc plane, with a root mean square of 6.46. On their own k-mesh, these sums have 0.30 states per eV and atom at the Fermi level.", "The resistivity times λ is 10.0 × 10⁻¹⁶ Ω m² along b, 10.6 at 13° from c and 13.1 at 13° from the normal to the bc plane, with a harmonic mean of 11.1."]}, "run_times": {"this_property": ["r²SCAN single point with band energies, 25 runs (8 atoms, 405 k-points): from 16 s (bands at 666 k-points) to 38 s (bands at 988 k-points) on 16 vCPUs (Intel Xeon), summing to 13 min.", "BoltzTraP2, band interpolation and Boltzmann transport, 3 runs (8 atoms, 8 bands): from 12 s (180 irreducible k-points) to 20 s (1,332 irreducible k-points) on 4 vCPUs (AMD EPYC), summing to 44 s.", "BoltzTraP2, band interpolation and Boltzmann transport, 2 runs (8 atoms, 8 bands): 43 s (3,852 irreducible k-points) and 8.1 min (12,844 irreducible k-points) on 32 vCPUs.", "Together these used 8.1 vCPU-hours."]}}